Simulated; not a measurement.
{"formula": "Ba3Ce2O6", "space_group": "C2/m", "property": "orbital make-up of the electronic states", "method": {"name": "r²SCAN+U (U = 1 eV on Ce), with Löwdin's projections of the states", "program": "dft", "known_error": "We haven't tested it with a U on an f shell, and without a U another choice of orbitals often changes a share by 10 to 60% of itself, and typically moves a centre by 0.1 eV, or by 0.3 for an early metal's d and 0.7 for a metal's p."}, "notes": ["The DFT code projects the states on free atoms' orbitals, made orthogonal by Löwdin's method, and our own script averages over energy, so counts and shares are approximate.", "A shell's centre is the mean energy of the middle 80% of its filled states, over all its element's atoms, and its marks are the means around their 10% and 90% points. Its count includes its share of the bonds, so a formally empty shell has one too.", "What a shell has below the lowest energy that is counted, as in the 2s bands of N, O and F, is left out, so its count can be short.", "Energies are from the valence-band top, and states are counted down to −12 eV, or −17 for Ba 5p. A shell may have gaps between its marks, so its centre is a mean and needn't be a level. Weight in a distant band can pull a mark far out, and the centre too.", "The U lowers the filled states of the shell that it acts on and raises the empty ones, so these figures depend on its size.", "The shares of the highest filled and the lowest empty state are means over any states that are degenerate with them. Those within 0.3 eV can differ, since a flatter band nearby can outweigh that state.", "The rest of the states lies in shells that aren't named, such as most elements' outer s, or in no orbital, as between the atoms. At the lowest empty state it is so large that the named shells are a poor description. Most metals' empty p shells aren't projected on, so their neighbours' counts and shares take in part of that weight.", "The empty d shell of Ba is projected on for the shares, and not for the counts.", "The d shells of Ba and Ce are wide enough to take in part of the neighbours' states, so their weight in the filled states can be too high.", "These states are calculated without spin–orbit coupling, which would split Ba 5p and Ce 4f.", "The remaining notes are on the crystal's structure and ground state.", "In our tests on UO₂, CeO₂ and CeF₃, the gap in r²SCAN+U was about 1 to 3 eV too narrow (against the measured gaps in Chen and Kaltsoyannis, J. Phys. Chem. C 126, 11426, 2022; Lukens et al., Chemical Science, 2023; and Itoh et al., Journal of Luminescence, 2009).", "r²SCAN+U can choose the wrong magnetic order, or give one to a crystal that really has none."], "caution": "The crystal's structure or ground state is in some doubt; see the notes after the results.", "structure": {"cell": {"a": 22.085, "b": 4.558, "c": 4.523, "beta": 101.16}, "sites": [["Ba", "2a", 0, 0, 0], ["Ba", "4i", 0.1834, 0, 0.1351], ["Ce", "4i", 0.3996, 0, 0.4077], ["O", "4i", 0.0857, 0, 0.5849], ["O", "4i", 0.2981, 0, 0.2272], ["O", "4i", 0.4197, 0, 0.9249]], "relaxed_in": "r²SCAN+U (U = 1 eV on Ce)", "starting_structure": "a calculated one from the Alexandria database"}, "values": {"filled_shells": {"Ba 5p": {"electrons_per_atom": 5.8, "centre_eV": -14.09, "lower_mark_eV": -14.5, "upper_mark_eV": -13.6}, "Ce 5d": {"electrons_per_atom": 1.5, "centre_eV": -4.61, "lower_mark_eV": -5.2, "upper_mark_eV": -3.0}, "Ce 4f": {"electrons_per_atom": 1.1, "centre_eV": -1.01, "lower_mark_eV": -4.1, "upper_mark_eV": -0.1}, "O 2p": {"electrons_per_atom": 5.0, "centre_eV": -4.1, "lower_mark_eV": -5.0, "upper_mark_eV": -3.3}}, "shares_within_0.3_eV_of_the_valence_band_top_percent": {"Ce 4f": 78, "Ba 5d": 7, "Ce 5d": 6, "O 2p": 2, "the rest": 7}, "shares_within_0.3_eV_of_the_conduction_band_bottom_percent": {"Ba 5d": 37, "Ce 4f": 25, "Ce 5d": 15, "O 2p": 6, "the rest": 18}, "shares_of_the_highest_filled_state_percent": {"Ce 4f": 85, "Ce 5d": 5, "O 2p": 3, "Ba 5d": 1, "the rest": 6}, "shares_of_the_lowest_empty_state_percent": {"Ce 4f": 36, "Ba 5d": 9, "O 2p": 4, "Ce 5d": 2, "the rest": 49}}, "ground_state": {"method": "r²SCAN+U", "program": "dft", "energy_above_hull_meV_per_atom": 99, "magnetic_order": "antiferromagnetic", "kind_of_order_is_decided_in_this_method": false}, "notes_on_the_results": {"notes": ["The highest energy at which Ba 5p holds most of the states is −13.42 eV, and the next band begins 7.80 eV above that.", "The remaining notes are on the crystal's structure and ground state.", "The crystal's relaxation began in space group I4/mmm with 11 atoms in the primitive cell, and didn't keep that symmetry.", "The magnetic order is undecided, since the states that were compared may fill their orbitals differently.", "The electrons with a U may settle in several states, and this is the lowest that a search found in this cell. An order of f orbitals can distort a crystal far more here than it really does."]}, "run_times": {"this_property": ["r²SCAN+U single point with density of states, 2 runs (22 atoms, 196 k-points, 1,183-point k-mesh for the density of states, spin-polarised): 3.8 to 4.2 min each on 16 vCPUs (Intel Xeon).", "Of these, the runs added for the analysis of the shells (methods run: r²SCAN+U) used 67 vCPU-minutes.", "Of these, the runs added for the analysis of the band edges (methods run: r²SCAN+U) used 60 vCPU-minutes.", "A calculation may also rest on runs that weren't added for it."]}}